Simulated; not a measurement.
{"formula": "SbPS4", "space_group": "P2_1/m", "property": "band gap", "method": {"name": "HSE06, without phonons or spin–orbit coupling, but for the values that name the coupling", "program": "dft", "known_error": "In our tests on 150 semiconductors to which it gave 1 to 4 eV, HSE06 missed the measured gap by 0.3 eV on average, and was up to about 1 eV too narrow in ionic ones."}, "notes": ["HSE06's band edges were sought on its k-mesh, at points where the ground state's bands lie at or near their edges, and where its own levels pointed to a narrower gap. So a place that symmetry doesn't fix is usually taken from those bands, and is only rough.", "The change that spin–orbit coupling makes to the gap is from HSE06 made self-consistent with it.", "Coordinates of k are in the reciprocal axes of the conventional cell."], "caution": "The crystal's structure or ground state is in some doubt; see the notes after the results.", "values": {"band_gap_eV": 2.01, "gap_type": "indirect", "valence_top_at": "near k = (0.49, 0.45, −0.5)", "conduction_bottom_at": "near k = (0.43, 0, 0.49)", "least_direct_gap_eV": 2.2, "least_direct_gap_at": "near k = (0.49, 0.45, −0.5)", "band_gap_with_spin_orbit_eV": 1.97, "least_direct_gap_with_spin_orbit_eV": 2.11}, "structure": {"cell": {"a": 5.763, "b": 8.346, "c": 6.222, "beta": 90.95}, "sites": [["Sb", "2e", 0.0928, 0.25, 0.1986], ["P", "2e", 0.8489, 0.25, 0.6599], ["S", "2e", 0.199, 0.25, 0.5934], ["S", "2e", 0.7021, 0.25, 0.3513], ["S", "4f", 0.2524, 0.5631, 0.158]], "relaxed_in": "r²SCAN+rVV10", "starting_structure": "a calculated one from the Open Quantum Materials Database"}, "ground_state": {"method": "r²SCAN+rVV10", "program": "dft", "energy_above_hull_meV_per_atom": 78, "band_gap_eV": 1.47, "band_gap_with_spin_orbit_eV": 1.44, "magnetic_order": "none"}, "notes_on_the_results": {"notes": ["The remaining notes are on the crystal's structure and ground state.", "Started from a learned potential's guess instead, DFT relaxes the crystal into another form, with space group P2_1/m and 23.96 Å³ per atom, which is 34 meV per atom lower.", "The crystal lies 78 meV per atom above another structure of this formula, a measured one (COD 4101248) in space group P-1."]}, "run_times": {"this_property": ["HSE06 single point with band energies, 2 runs (12 atoms): 12 s (12 k-points, bands at 2 k-points) and 24 s (60 k-points, bands at 11 k-points) on 16 vCPUs (AMD EPYC).", "HSE06+SOC single point with band energies (12 atoms, 12 k-points, bands at 2 k-points): 47 s on 16 vCPUs (AMD EPYC).", "Together these used 22 vCPU-minutes."]}}